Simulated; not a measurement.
{"formula": "NiTeSe4", "space_group": "C2/m", "property": "relaxed structure and formation energy", "method": {"name": "r²SCAN+rVV10", "program": "dft", "known_error": "On layered crystals in our tests, it missed measured formation enthalpies by 0.08 eV per atom and volumes by 1.9% on average. Its competing phases and elements may have used any of our builds. Put on one zero, their energies agreed within 0.13 meV per atom in nine of ten, but about one magnetic run in fifty ended in another state."}, "notes": ["A learned potential took the relaxation's first steps, and DFT finished it. No distortion of lower symmetry was looked for, except any that an order of spins or orbitals brings, so the crystal may be unstable against one.", "The values with spin–orbit coupling rest on a further run, with no atom moved and the spins started along c. All the others leave it out.", "The hull is built from a list of measured and predicted phases of these elements, in the same method. Most of those were relaxed by a learned potential and then loosely by DFT, which in a few left the potential's cell as it was.", "In our tests the cohesive energies of 22 transition metals missed by 0.4 eV per atom on average, and a compound carries its elements' errors in proportion.", "The states at the Fermi level are averaged over about 0.1 eV.", "A label such as Se1 counts that element's sites, in the structure's order.", "The formation energy is relative to ferromagnetic fcc Ni, trigonal Te and trigonal Se.", "Our list of phases has no other structure of this formula, so none was compared.", "Without a U, r²SCAN+rVV10 can turn an insulating sulfide or selenide with moments into a metal, as r²SCAN did GaV₄S₈ in our tests, though most such metals had no gap in HSE06 either."], "caution": "Some of these results are doubtful; see the notes after them.", "values": {"formation_energy_eV_per_atom": -0.071, "energy_above_hull_meV_per_atom": 109, "cohesive_energy_eV_per_atom": 3.11, "band_gap_eV": 0.0, "states_at_fermi_level_per_eV_per_atom": 0.45, "unenhanced_sommerfeld_coefficient_mJ_per_K2_per_mol_of_atoms": 1.06, "density_g_per_cm3": 6.12, "volume_Å3_per_atom": 22.7, "magnetic_order": "ferromagnetic", "kind_of_order_is_decided_in_this_method": false, "net_moment_μB_per_formula_unit": 0.27, "formation_energy_with_spin_orbit_eV_per_atom": -0.067, "band_gap_with_spin_orbit_eV": 0.0, "states_at_fermi_level_with_spin_orbit_per_eV_per_atom": 0.46, "dimensions_of_bonding": 2, "is_polar": false, "nearest_neighbours_Å": {"Ni–Se": 2.43, "Te–Se": 2.78}, "neighbours": {"Ni": "6 Se (2 at 2.43 and 4 at 2.44 Å) [NiSe₆ octahedron, angles 82 to 98°]", "Te": "6 Se (4 at 2.78 and 2 at 2.79 Å) [TeSe₆ octahedron, angles 80 to 100°]", "Se1": "1 Ni at 2.43 Å and 2 Te at 2.78 Å", "Se2": "2 Ni at 2.44 Å (98° apart) and 1 Te at 2.79 Å"}, "shortest_distances_of_other_pairs_Å": {"Ni–Ni": 3.69}, "lowest_mixture_of_other_formulas": [{"formula": "NiSe2", "space_group": "Pa-3", "share_of_atoms": 0.5, "formation_energy_eV_per_atom": -0.346, "structure_is_from": "the Materials Project"}, {"formula": "TeSe2", "space_group": "C2", "share_of_atoms": 0.5, "formation_energy_eV_per_atom": -0.014, "structure_is_from": "the Materials Project"}], "energy_above_that_mixture_meV_per_atom": 109}, "structure": {"cell": {"a": 11.458, "b": 3.695, "c": 6.542, "beta": 100.43}, "sites": [["Ni", "2a", 0, 0, 0], ["Te", "2d", 0, 0.5, 0.5], ["Se", "4i", 0.1364, 0, 0.3302], ["Se", "4i", 0.3794, 0, 0.0895]], "relaxed_in": "r²SCAN+rVV10", "before_relaxation": {"source": "a calculated one from the Open Quantum Materials Database", "space_group": "P-1", "cell": {"a": 3.761, "b": 6.042, "c": 6.606, "alpha": 99.82, "beta": 90.01, "gamma": 105.88}, "sites": [["Ni", "1a", 0, 0, 0], ["Te", "1f", 0.5, 0, 0.5], ["Se", "2i", 0.1168, 0.2685, 0.3274], ["Se", "2i", 0.3964, 0.7635, 0.0883]]}}, "notes_on_the_results": {"notes": ["The crystal's relaxation began in space group P-1 with 6 atoms in the primitive cell, and ended within 0.03 Å of the higher symmetry of space group C2/m.", "Through its 6 Se, Ni shares edges with 2 Ni and 4 Te. Through its 6 Se, Te shares edges with 4 Ni and 2 Te.", "The strongest bonds, judged by their lengths, form layers, and the shortest contact between those is Se–Se at 3.44 Å.", "The magnetic order is undecided, since the lowest states are too close to rank with confidence. DFT often gives a metal weak moments that the real one lacks, so this one's may not be real."]}, "run_times": {"relaxation_and_ground_state": ["The learned potential PET-OMat, first guess at the structure, which DFT may not use (6 atoms): 12 s on 4 vCPUs (AMD EPYC).", "r²SCAN+rVV10 single point (6 atoms, 72 k-points, spin-polarised): 16 s on 4 vCPUs (AMD EPYC).", "r²SCAN+rVV10 single point, 18 runs (light settings): from 7 s (6 atoms, 264 k-points) to 36 s (24 atoms, 72 k-points, spin-polarised) on 16 vCPUs (AMD EPYC), summing to 4.8 min.", "r²SCAN+rVV10 relaxation, 7 runs: from 13 s (6 atoms, 300 k-points, 2 steps) to 86 s (12 atoms, 168 k-points, spin-polarised, 9 steps) on 16 vCPUs (AMD EPYC), summing to 5.0 min.", "r²SCAN+rVV10 relaxation (12 atoms, 168 k-points, spin-polarised, 14 steps): 28 min on 16 vCPUs (AMD EPYC).", "r²SCAN+rVV10 single point with band energies (6 atoms, 702 k-points, bands at 826 k-points, spin-polarised): 44 s on 16 vCPUs (AMD EPYC).", "r²SCAN+rVV10 single point with density of states (6 atoms, 128 k-points, 1,024-point k-mesh for the density of states, spin-polarised): 14 s on 16 vCPUs (AMD EPYC).", "r²SCAN+rVV10+SOC single point with density of states (6 atoms, 128 k-points, 1,024-point k-mesh for the density of states): 59 s on 16 vCPUs (AMD EPYC).", "Together these used 11 vCPU-hours."]}}